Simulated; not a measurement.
{"material": "amorphous Si₀.₈Hf₀.₂O₂ on monolayer MoS₂", "family": "amorphous insulators on monolayer channels", "design": {"channel": "MoS2", "host": "Si", "guest": "Hf", "share": 0.2, "nitrogen": 0}, "what": "one cell of amorphous Si₀.₈Hf₀.₂O₂", "formula": "Hf7O70Si28", "method": "Quenched from the melt with the learned potential PET-MAD, which also gave the vibrations, and relaxed with its cell in r²SCAN (our DFT code). The gap with vibrations is from one snapshot, so its difference from the gap at rest is noisy. A gap is at Γ. It passes over one filled level for every 20 anions, and up to as many empty ones that are spread over fewer than ten atoms. The optical permittivity is from r²SCAN in VASP.", "check_against_measurements": {"summary": "This method failed its check, against 20 barriers for holes by photoemission on MoS₂ and WS₂ of one or more layers. A change of insulator was 1.31 eV off (root mean square), where 0.5 was allowed and predicting no change gives 1.28. The values were 1.0 eV off, and the worst, one each of TiO₂ and ZnO, 2.5 eV. Three changes of channel on silica were 0.95 eV off, against 0.57. Six conduction edges by internal photoemission were from 0.4 eV too low to 1.4 eV too high. These figures are from before hydrogen was tethered to the anions in the melt. The channel's gap, which the barrier for electrons subtracts, is unchecked, as are the density, the permittivity and the bonds.", "properties": {}}, "caveats": ["By our own rule, a cell is partly crystallised if its cations' strongest Bragg peak is over half a perfect crystal's. Glassy ones have 0.15 to 0.4 of it, and some lie between.", "The hybrid's gaps of these glasses can miss those of real films by about 2 eV either way. Silica's is 9.9 eV against a measured 8.9 (Afanas'ev and Stesmans, 2000)."], "quench_ps": 13.8, "partly_crystallised": false, "density_g_cm3": 3.326, "optical_permittivity_zz": 2.377, "gap_ev": {"r2scan": 5.745, "hse06": 6.846, "dielectric_dependent_pbe0": 9.33, "dielectric_dependent_pbe0_with_vibrations": 8.99}, "cations": {"Hf": {"anions_around": 5.0, "median_bond_angstrom": 1.976}, "Si": {"anions_around": 4.0, "median_bond_angstrom": 1.619}}, "largest_force_left_ev_angstrom": 0.03, "structure_from_learned_potential": {"lattice_angstrom": [[11.67, 0.0, 0.0], [0.0, 11.67, 0.0], [0.0, 0.0, 11.67]], "sites_fractional": [["Hf", 0.8837, 0.8124, 0.1305], ["O", 0.3497, 0.9106, 0.4691], ["O", 0.3861, 0.2507, 0.8525], ["Si", 0.5841, 0.1317, 0.3166], ["O", 0.4771, 0.0333, 0.0309], ["O", 0.2424, 0.253, 0.6697], ["O", 0.0383, 0.4794, 0.2581], ["O", 0.7079, 0.3226, 0.126], ["O", 0.2099, 0.888, 0.0606], ["O", 0.0665, 0.0592, 0.0206], ["O", 0.5997, 0.5168, 0.1562], ["O", 0.4947, 0.1748, 0.2159], ["O", 0.7668, 0.4871, 0.9915], ["O", 0.558, 0.9978, 0.3222], ["Si", 0.2477, 0.8926, 0.1931], ["Hf", 0.4483, 0.8746, 0.3397], ["Si", 0.493, 0.5879, 0.1003], ["O", 0.4631, 0.2879, 0.6396], ["Hf", 0.6464, 0.4047, 0.651], ["Si", 0.9944, 0.0359, 0.4459], ["O", 0.2813, 0.9441, 0.6823], ["Si", 0.9487, 0.0399, 0.6866], ["Si", 0.3917, 0.9447, 0.5968], ["O", 0.3502, 0.5467, 0.5812], ["O", 0.6339, 0.0814, 0.8491], ["O", 0.8559, 0.1005, 0.7709], ["O", 0.168, 0.2668, 0.9383], ["Si", 0.3125, 0.5648, 0.293], ["O", 0.1218, 0.7159, 0.5414], ["O", 0.1305, 0.9021, 0.8534], ["O", 0.498, 0.8591, 0.6281], ["O", 0.9739, 0.8974, 0.4473], ["Si", 0.5846, 0.7756, 0.5543], ["Si", 0.6359, 0.76, 0.9969], ["O", 0.3474, 0.8022, 0.2257], ["Si", 0.6037, 0.028, 0.9749], ["O", 0.561, 0.1963, 0.4398], ["O", 0.3235, 0.1823, 0.0623], ["O", 0.3753, 0.578, 0.1687], ["Si", 0.9174, 0.522, 0.6958], ["Hf", 0.0747, 0.7449, 0.3748], ["O", 0.8281, 0.9521, 0.2046], ["Hf", 0.1847, 0.2196, 0.513], ["Si", 0.1915, 0.9979, 0.7741], ["Si", 0.9502, 0.5552, 0.1867], ["Si", 0.8368, 0.0846, 0.2431], ["O", 0.1093, 0.3345, 0.4202], ["Si", 0.7592, 0.2149, 0.0572], ["O", 0.9472, 0.3469, 0.0073], ["O", 0.2053, 0.6459, 0.3246], ["Si", 0.3534, 0.3076, 0.7305], ["Si", 0.0996, 0.9289, 0.9864], ["Si", 0.3196, 0.565, 0.7154], ["Si", 0.4542, 0.1951, 0.5295], ["O", 0.9399, 0.0962, 0.333], ["O", 0.5543, 0.4425, 0.5118], ["O", 0.721, 0.1437, 0.2923], ["O", 0.9298, 0.905, 0.6839], ["O", 0.6971, 0.2526, 0.7079], ["O", 0.1364, 0.8778, 0.2742], ["O", 0.7589, 0.7342, 0.0554], ["O", 0.5796, 0.4859, 0.7776], ["O", 0.0372, 0.494, 0.6259], ["O", 0.968, 0.6912, 0.2232], ["O", 0.4218, 0.5795, 0.3805], ["O", 0.0848, 0.069, 0.715], ["O", 0.3263, 0.4375, 0.7667], ["O", 0.1189, 0.2784, 0.2007], ["Si", 0.7385, 0.1665, 0.8067], ["O", 0.7175, 0.7956, 0.5846], ["O", 0.6372, 0.895, 0.9702], ["O", 0.7988, 0.4838, 0.6408], ["O", 0.8202, 0.5087, 0.2078], ["O", 0.1265, 0.0728, 0.4579], ["O", 0.3402, 0.2202, 0.4557], ["O", 0.9883, 0.8508, 0.0129], ["O", 0.9254, 0.6861, 0.4412], ["O", 0.6802, 0.1008, 0.0655], ["O", 0.6146, 0.6891, 0.8789], ["O", 0.7733, 0.2387, 0.9221], ["O", 0.5366, 0.7213, 0.0874], ["O", 0.9525, 0.6647, 0.687], ["O", 0.5639, 0.7856, 0.4179], ["Si", 0.2848, 0.1943, 0.9291], ["Si", 0.0895, 0.6264, 0.6381], ["O", 0.4447, 0.0733, 0.5947], ["O", 0.3307, 0.0122, 0.2122], ["O", 0.4762, 0.5372, 0.9722], ["O", 0.8737, 0.1678, 0.1303], ["Si", 0.9035, 0.4699, 0.9637], ["O", 0.9703, 0.5611, 0.0477], ["Si", 0.4694, 0.5519, 0.5075], ["Si", 0.1323, 0.3817, 0.292], ["Si", 0.5221, 0.588, 0.8514], ["Hf", 0.8841, 0.7882, 0.5669], ["O", 0.263, 0.0736, 0.8647], ["O", 0.2605, 0.4352, 0.2907], ["O", 0.5481, 0.644, 0.5778], ["O", 0.9295, 0.0922, 0.5576], ["Hf", 0.0547, 0.2257, 0.0564], ["O", 0.9253, 0.4899, 0.8295], ["O", 0.4124, 0.6416, 0.7838], ["Si", 0.4085, 0.1007, 0.1336], ["Si", 0.7207, 0.4613, 0.1215], ["O", 0.1932, 0.6203, 0.7294]]}, "structure_after_r2scan": {"lattice_angstrom": [[11.238, 0.08, 0.072], [0.08, 11.953, -0.433], [0.072, -0.433, 11.744]], "sites_fractional": [["Hf", 0.9165, 0.8204, 0.135], ["O", 0.3542, 0.9154, 0.4481], ["O", 0.3846, 0.2635, 0.8477], ["Si", 0.5768, 0.1271, 0.3161], ["O", 0.4689, 0.0142, 0.0427], ["O", 0.2282, 0.2698, 0.6706], ["O", 0.0443, 0.483, 0.2594], ["O", 0.7064, 0.3273, 0.1375], ["O", 0.2128, 0.8867, 0.0407], ["O", 0.0674, 0.0565, 0.0084], ["O", 0.5987, 0.5223, 0.1592], ["O", 0.4789, 0.168, 0.2249], ["O", 0.7669, 0.479, 0.9945], ["O", 0.5577, 0.9941, 0.312], ["Si", 0.231, 0.9012, 0.1767], ["Hf", 0.4581, 0.8649, 0.3211], ["Si", 0.4963, 0.5993, 0.1081], ["O", 0.4575, 0.2937, 0.6399], ["Hf", 0.6469, 0.387, 0.6614], ["Si", 0.9911, 0.0343, 0.4513], ["O", 0.2729, 0.9443, 0.6595], ["Si", 0.9423, 0.0378, 0.69], ["Si", 0.3896, 0.9503, 0.579], ["O", 0.3567, 0.5447, 0.5882], ["O", 0.6216, 0.0673, 0.8612], ["O", 0.8449, 0.0931, 0.7793], ["O", 0.1654, 0.2603, 0.9332], ["Si", 0.3209, 0.561, 0.3027], ["O", 0.0984, 0.7197, 0.5511], ["O", 0.1375, 0.9048, 0.8353], ["O", 0.4978, 0.8671, 0.6104], ["O", 0.9845, 0.8974, 0.449], ["Si", 0.5867, 0.7756, 0.5405], ["Si", 0.6531, 0.762, 0.0148], ["O", 0.3323, 0.8171, 0.2149], ["Si", 0.6007, 0.018, 0.986], ["O", 0.5587, 0.1903, 0.4438], ["O", 0.3331, 0.185, 0.051], ["O", 0.3771, 0.5926, 0.1813], ["Si", 0.9223, 0.5118, 0.6998], ["Hf", 0.0743, 0.7487, 0.3704], ["O", 0.8353, 0.9579, 0.1959], ["Hf", 0.172, 0.2338, 0.5129], ["Si", 0.1927, 0.0017, 0.7631], ["Si", 0.9582, 0.5544, 0.1849], ["Si", 0.8393, 0.087, 0.2432], ["O", 0.1066, 0.3407, 0.4129], ["Si", 0.7511, 0.2134, 0.0683], ["O", 0.9442, 0.3359, 0.9979], ["O", 0.2183, 0.6504, 0.3453], ["Si", 0.344, 0.3203, 0.7336], ["Si", 0.101, 0.9275, 0.9681], ["Si", 0.3237, 0.572, 0.7218], ["Si", 0.4468, 0.1953, 0.5316], ["O", 0.9375, 0.0932, 0.3417], ["O", 0.5675, 0.4398, 0.525], ["O", 0.7172, 0.146, 0.2925], ["O", 0.934, 0.9048, 0.6831], ["O", 0.679, 0.2382, 0.7242], ["O", 0.1038, 0.873, 0.2399], ["O", 0.7796, 0.7391, 0.0725], ["O", 0.5871, 0.4877, 0.7835], ["O", 0.0497, 0.4937, 0.6274], ["O", 0.9854, 0.6872, 0.2168], ["O", 0.4352, 0.5606, 0.3862], ["O", 0.0793, 0.0748, 0.721], ["O", 0.322, 0.4505, 0.7731], ["O", 0.1212, 0.2795, 0.1931], ["Si", 0.7215, 0.1564, 0.8187], ["O", 0.7226, 0.7995, 0.5739], ["O", 0.6501, 0.8914, 0.9852], ["O", 0.8075, 0.4549, 0.6451], ["O", 0.8241, 0.5134, 0.209], ["O", 0.1239, 0.0815, 0.4663], ["O", 0.3324, 0.2226, 0.4569], ["O", 0.989, 0.8495, 0.9937], ["O", 0.9219, 0.6919, 0.4237], ["O", 0.6701, 0.1032, 0.0757], ["O", 0.6301, 0.6862, 0.8964], ["O", 0.757, 0.2313, 0.9345], ["O", 0.5481, 0.7287, 0.1064], ["O", 0.9401, 0.6539, 0.6909], ["O", 0.5666, 0.7752, 0.4042], ["Si", 0.2906, 0.1951, 0.9205], ["Si", 0.0871, 0.6286, 0.6427], ["O", 0.4356, 0.0789, 0.5913], ["O", 0.2941, 0.0274, 0.2005], ["O", 0.4739, 0.5527, 0.978], ["O", 0.8737, 0.1692, 0.1356], ["Si", 0.9083, 0.4587, 0.962], ["O", 0.9832, 0.5446, 0.0474], ["Si", 0.4807, 0.5465, 0.5137], ["Si", 0.1354, 0.3828, 0.2879], ["Si", 0.5304, 0.5931, 0.8608], ["Hf", 0.8943, 0.7816, 0.5692], ["O", 0.2779, 0.0756, 0.8479], ["O", 0.2674, 0.4356, 0.2869], ["O", 0.5536, 0.651, 0.5721], ["O", 0.9158, 0.0842, 0.5645], ["Hf", 0.0522, 0.2207, 0.0506], ["O", 0.9344, 0.4831, 0.8309], ["O", 0.4218, 0.6465, 0.7908], ["Si", 0.393, 0.0988, 0.1334], ["Si", 0.7223, 0.461, 0.125], ["O", 0.195, 0.6353, 0.7315]]}, "run_times": ["r²SCAN and HSE06 on the channel in our DFT code, 2 runs (3 to 12 atoms): 8 to 30 s each on 16 vCPUs (AMD EPYC, Intel Xeon).", "melt, quench and vibrations of the glass with PET-MAD, 6 runs (105 atoms): 878 to 936 s each on 4 vCPUs (Intel Xeon).", "r²SCAN relaxation of the glass in our DFT code, 6 runs (105 atoms): 92 to 231 s each on 16 vCPUs (AMD EPYC, Intel Xeon).", "levels of the glass in our DFT code, once with HSE06 and twice with dielectric-dependent PBE0, 6 runs (105 atoms): 227 to 608 s each on 16 vCPUs (AMD EPYC, Intel Xeon).", "melt and quench of the film with PET-MAD, 16 runs (132 atoms): 794 to 2,226 s each on 4 vCPUs (AMD EPYC, Intel Xeon).", "relaxation of the sheet on the film with PET-MAD and D3, 16 runs (168 atoms): 414 to 734 s each on 4 vCPUs (AMD EPYC).", "r²SCAN+rVV10 relaxation of the stack in our DFT code, 16 runs (168 atoms): 65 to 199 s each on 16 vCPUs (AMD EPYC, Intel Xeon)."]}